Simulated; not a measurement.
{"formula": "CdBeSe2", "space_group": "Pna2_1", "property": "point defect", "of": {"defect": "interstitial Se"}, "method": {"name": "r²SCAN supercell at one k-point, searched from several starting structures in PBEsol, corrected for its size, and set against HSE06's band edges", "program": "VASP 6.6.1, with our DFT code for the band edges and the permittivity, and pydefect 0.10.1 for the correction"}, "notes": ["Charges from +2 to −2 were calculated, in a supercell of 64 atoms whose images lie 12.4 Å apart. There, at one mean-value k-point, away from Γ, VASP relaxed 16 defect structures with PBEsol, and then, with r²SCAN, the best at each charge that the defect held. A relaxation stops, often at its first step in the second functional, once it is predicted to gain under 4 meV more in the first or 8 meV in the second, and that gain is counted. One that runs out of steps may have up to 50 meV left. The size correction (after Kumagai and Oba) uses a static permittivity of 9.0 to 9.7 by axis.", "The remaining notes are on the crystal's structure and ground state.", "The gap in r²SCAN is typically 20 to 30% too narrow, by our tests."], "caution": "Some of these results are doubtful; see the notes after them.", "values": {"host_band_gap_eV": 2.81, "stable_charges": [2, 1, 0, -2], "transition_levels": [{"charges": "+2/+1", "above_valence_band_eV": 0.28, "below_conduction_band_eV": 2.53}, {"charges": "+1/0", "above_valence_band_eV": 0.52, "below_conduction_band_eV": 2.29}, {"charges": "0/-2", "above_valence_band_eV": 2.67, "below_conduction_band_eV": 0.15}], "formation_energy_with_fermi_level_at_valence_band_top_eV": {"+2": 1.38, "+1": 1.66, "0": 2.18, "-1": 5.05, "-2": 7.51}, "formation_energy_with_fermi_level_in_mid_gap_eV": 2.18, "growth_for_these_energies": {"favours_the_defect": "most", "chemical_potentials_from_elements_at_0_K_eV": {"Se": 0.0}, "in_equilibrium_with": ["the phases into which the crystal would decompose, in its place", "elemental Se"]}, "opposite_growth": {"chemical_potentials_from_elements_at_0_K_eV": {"Se": -1.53}, "in_equilibrium_with": ["the phases into which the crystal would decompose, in its place", "elemental Cd", "solid CdSe from the Materials Project"], "adds_to_formation_energy_eV": 1.53}, "unpaired_electrons": {"+2": 0, "+1": 1, "0": 0, "-2": 0}, "capture_of_a_carrier": {"charge_before": 1, "captures": "electron", "zero_phonon_line_eV": 2.29, "relaxation_energy_eV": 0.54, "mean_phonon_energy_meV": null, "huang_rhys_factor": null, "classical_barrier_to_nonradiative_capture_eV": null, "emission_peak_if_radiative_eV": 1.75, "emission_width_at_300_K_eV": 0.41}}, "structure": {"cell": {"a": 6.785, "b": 8.032, "c": 6.525}, "sites": [["Cd", "4a", 0.0887, 0.1227, 0], ["Be", "4a", 0.0719, 0.6258, 0.0014], ["Se", "4a", 0.0534, 0.5982, 0.6575], ["Se", "4a", 0.109, 0.1518, 0.5961]], "relaxed_in": "r²SCAN", "starting_structure": "a calculated one from the Alexandria database"}, "ground_state": {"method": "r²SCAN", "program": "our DFT code", "energy_above_hull_meV_per_atom": 26, "magnetic_order": "none"}, "notes_on_the_results": {"notes": ["Aligned by the mean electrostatic potential, HSE06's valence-band top lies 0.30 eV below r²SCAN's, and its conduction-band bottom 0.13 eV above r²SCAN's, whose gap is 2.38 eV with the supercell's settings. Unless it is said below, a deep level stays put while those edges move, so its depth changes by that edge's shift.", "The level (0/−2) takes more than one electron at once (negative U), and there the charge −1 lies 0.20 eV higher.", "At a charge of −2, it has 1 Be at 2.19 Å and 2 Cd at 2.51 to 2.60 Å, and one Se atom has moved 1.4 Å away from it. At a charge of 0, it has 1 Be at 2.12 Å, 1 Se at 2.34 Å and 1 Cd at 2.98 Å, and one Se atom has moved 1.1 Å away from it. At a charge of +1, with one unpaired electron and 49% of the atoms' spin on one Se, it has 1 Se at 2.34 Å and 1 Cd at 2.62 Å, and one Se atom has moved 0.9 Å away from it. At a charge of +2, it has 2 Se at 2.41 Å, 1 Be at 2.77 Å and 1 Cd at 2.79 Å, and one Se atom has moved 0.9 Å away from it.", "These energies put the crystal 26 meV per atom above its competing phases of other formulas, which is within the functional's error, so it is taken as level with them, which narrows the chemical potentials' range or fixes them.", "At a charge of +1 the defect can capture an electron from the conduction-band bottom, which frees 2.29 eV. The atoms then rearrange, by 48.9 amu^½ Å in mass-weighted distance, and give 0.54 eV to phonons, so the emission peaks at 1.75 eV. Of that relaxation, 0.09 eV is the correction for the cell's size, mostly for the ions' polarisation beyond it. The motion and its forces are only those within the cell. An atom moves by 1.5 Å or more, so that distance is too long if a like site lies nearer. By the forces that set off that motion, the phonons' mean energy is 22 meV, and so the Huang–Rhys factor is 25. That makes the band 0.26 eV wide at half its height in the cold, and 0.41 eV at 300 K. The two states' parabolas cross 1.4 eV up, which is the classical barrier to capture without light. Any error in HSE06's gap passes into these energies. One pair of parabolas doesn't describe so long a move, so the phonons' energy, the Huang–Rhys factor and the barrier can't be trusted. In our tests in GaN, this method's emission peaks were 0.15 to 0.9 eV too low.", "That near the valence-band top, and at so high a charge, (+2/+1) may not lie in the gap at all, given the error of the correction for the cell's size. That near the conduction-band bottom, and at so high a charge, (0/−2) may not lie in the gap at all, given the error of the correction for the cell's size.", "The level (+2/+1) lies inside r²SCAN's own valence band, and would leave the gap if it moved with that edge to HSE06's. The charge +1 is stable by only 0.12 eV, which is within this method's error, so it may not be stable at all. Each charge's spin was chosen at a k-point that splits degenerate levels, and in PBEsol unless another came close there, so a higher one may be the true one. Only its likeliest places were calculated, so a lower one may have been missed. Only the nearest neighbours are listed, so longer bonds may be left out. HSE06 often makes so wide a gap too narrow, by a few tenths of an eV or, in the widest, by over 2 eV, so levels may lie further from one edge or both than is given, and one just inside the true gap may be missed. The edges' error also passes into the formation energies of charged states, and of those with a shallow or localised carrier."], "on_the_method": {"known_error": "This sort of defect wasn't checked systematically, but donors' levels deeper than 0.1 eV were 0.4 eV from measured ones on average, and anion vacancies' 0.6 eV; formation energies were 0.5 eV off for Schottky and Frenkel pairs, nearly all in halides, and a like calculation of neutral oxygen vacancies was 0.8 eV off."}}, "run_times": {"this_property": ["Our DFT code, r²SCAN single point (16 atoms, 36 k-points): 16 s on 4 vCPUs (AMD EPYC).", "Our DFT code, HSE06 single point (16 atoms, 36 k-points): 1.8 min on 16 vCPUs (AMD EPYC).", "Our DFT code, r²SCAN single point with band energies (16 atoms, 54 k-points, bands at 4 k-points): 22 s on 4 vCPUs (AMD EPYC).", "Our DFT code, r²SCAN DFPT Γ-point phonons, permittivity and Born charges with their ground state (16 atoms, 48 k-points, further k-points of its own for the field's response): 2.9 min on 16 vCPUs (AMD EPYC).", "pydefect, finite-size charge corrections, 23 runs: 1 to 3 s each on 4 vCPUs (AMD EPYC), summing to 45 s.", "Its runs, timed or not, include those on the perfect crystal, and any on an element, but not those behind its hull of competing phases."]}}